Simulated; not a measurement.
{"formula": "ZnIn2O4", "space_group": "Fd-3m", "property": "point defect", "of": {"defect": "interstitial In"}, "method": {"name": "HSE06 supercell at one k-point, with the atoms held where r²SCAN left them after a search in PBEsol, and corrected for its size", "program": "VASP 6.6.1, with our DFT code for the band gap and the permittivities, and pydefect 0.10.1 for the correction"}, "notes": ["Charges from +3 to +1 were calculated, in a supercell of 84 atoms whose images lie 10.9 Å apart. There, at one mean-value k-point, away from Γ, VASP relaxed eight defect structures with PBEsol, and then, with r²SCAN, the best at each charge that the defect held. A relaxation stops, often at its first step in the second functional, once it is predicted to gain under 4 meV more in the first or 8 meV in the second, and that gain is counted. One that runs out of steps may have up to 50 meV left. The size correction (after Kumagai and Oba) uses a static permittivity of 10.5.", "The remaining notes are on the crystal's structure and ground state.", "The gap of an oxide of Zn, Cd, In or tetravalent Sn in r²SCAN is often half the real one."], "caution": "Some of these results are doubtful; see the notes after them.", "values": {"host_band_gap_eV": 2.95, "stable_charges": [3, 2, 1, 0], "further_charges_may_be_stable": true, "transition_levels": [{"charges": "+3/+2", "above_valence_band_eV": 2.71, "below_conduction_band_eV": 0.24, "kind": "shallow donor"}, {"charges": "+2/+1", "above_valence_band_eV": 2.84, "below_conduction_band_eV": 0.11, "kind": "shallow donor"}, {"charges": "+1/0", "above_valence_band_eV": 2.92, "below_conduction_band_eV": 0.03, "kind": "shallow donor"}]}, "structure": {"origin_choice": 2, "cell": {"a": 8.925}, "sites": [["Zn", "8a", 0.125, 0.125, 0.125], ["In", "16d", 0.5, 0.5, 0.5], ["O", "32e", 0.256, 0.256, 0.256]], "relaxed_in": "r²SCAN", "starting_structure": "a calculated one from the Materials Project"}, "ground_state": {"method": "r²SCAN", "program": "our DFT code", "energy_above_hull_meV_per_atom": 33, "magnetic_order": "none"}, "notes_on_the_results": {"notes": ["VASP then ran HSE06 on two of the defect's structures and on the perfect cell, with the atoms held. Those are the states that were stable in r²SCAN or might become so, and the hybrid hasn't tested any other charge. The valence-band top is the perfect cell's highest level, moved by r²SCAN's step from its k-point to the true top, and the gap of 3.0 eV is HSE06's by our DFT code.", "As the Fermi level rises through the gap, the defect's charge goes from +3 to +2, then +1, then 0. (+3/+2) is shallow: no deeper state of its electron was found, and a hydrogen-like model with a calculated band mass of 0.22 free-electron masses binds it by roughly 0.24 eV. (+2/+1) is shallow: no deeper state of its electron was found, and a hydrogen-like model with a calculated band mass of 0.22 free-electron masses binds it by roughly 0.11 eV. (+1/0) is shallow: no supercell had that charge, and a hydrogen-like model with a calculated band mass of 0.22 free-electron masses binds it by roughly 0.027 eV. No negative state was found to be stable in the gap.", "Counting from the valence-band top, the study from r²SCAN's energies, in the same gap, has (+3/+2) shallow, about 0.24 eV from the conduction-band bottom by a hydrogen-like model; (+2/+1) shallow, about 0.11 eV from the conduction-band bottom by a hydrogen-like model; (+1/0) shallow, about 0.027 eV from the conduction-band bottom by a hydrogen-like model.", "At a charge of +3, it has 4 O at 2.07 Å, and one Zn atom has moved 3.8 Å away from it.", "In HSE06 some of the charge is in a band at a charge of +2, so that state is left out.", "No run was made at a charge of 0, so a deeper state there isn't ruled out. No run was made at a negative charge, since the search stops where PBEsol shows no level of the defect's own for more electrons, so such a state isn't ruled out.", "These further numbers aren't settled. A state at a charge of +2 isn't counted, since some of the charge is in a band. If it is counted, then by HSE06's own states, at +3 and +2, (+3/+2) lies 0.03 eV inside the conduction band. The energy of so spread an electron depends on the cell. At its one k-point, the perfect crystal's lowest empty level lies 0.95 eV above the conduction-band bottom, and the electron gains up to 0.12 eV by exchange with itself.", "Only its likeliest places were calculated, so a lower one may have been missed. At a charge of +3 it has pushed one Zn so far that it may have taken that atom's site, and left that atom as the interstitial. The two may then cost less apart. Only the nearest neighbours are listed, so longer bonds may be left out.", "A shallow level's depth isn't the hybrid's own, since the model takes its mass and permittivity from the study in r²SCAN. HSE06 often makes so wide a gap too narrow, by a few tenths of an eV or, in the widest, by over 2 eV, so levels may lie further from one edge or both than is given, and one just inside the true gap may be missed.", "The remaining notes are on the crystal's structure and ground state.", "Learned potentials relaxed some other structures of this formula and put them higher, and DFT didn't calculate them, so one may still be lower."], "on_the_method": {"known_error": "This sort of defect wasn't checked systematically, but donors' levels deeper than 0.1 eV were 0.3 eV from measured ones on average, and anion vacancies' 0.5 eV."}}, "run_times": {"this_property": ["Our DFT code, r²SCAN single point (14 atoms, 4×4×4 k-mesh): 4 s on 4 vCPUs (Intel Xeon 6975P-C).", "Our DFT code, HSE06 single point (14 atoms, 4×4×4 k-mesh): 18 s on 16 vCPUs (Intel Xeon).", "Our DFT code, r²SCAN single point with band energies (14 atoms, 5×5×5 k-mesh, bands at 4 k-points): 6 s on 4 vCPUs (Intel Xeon 6975P-C).", "Our DFT code, r²SCAN DFPT Γ-point phonons, permittivity and Born charges with their ground state (14 atoms, 5×5×5 k-mesh, further k-points of its own for the field's response): 2.7 min on 4 vCPUs (AMD EPYC).", "pydefect, finite-size charge corrections, 13 runs: 2 to 4 s each on 4 vCPUs, summing to 32 s.", "Its runs, timed or not, include those on the perfect crystal, and the semilocal search for the defect's structures."]}}